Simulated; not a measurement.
{"formula": "Ce7Ni3", "space_group": "P6_3mc", "property": "a calculation that gave no result", "of": {"calculation": "magnetocrystalline anisotropy", "settings": {"functional": "r2SCAN", "self-consistent": false}}, "method": {"name": "magnetocrystalline anisotropy, for the crystal as relaxed in r²SCAN", "program": "dft"}, "notes": ["The remaining notes are on the crystal's structure and ground state.", "r²SCAN leaves the 4f electron of trivalent Ce at the Fermi level, which can make an insulator a metal. A partly filled 4f shell has several states in r²SCAN, and a calculation can end in one that is up to 0.1 eV per atom above the lowest.", "r²SCAN can give a metal moments that are too large, or that the real one lacks, and can choose the wrong order."], "caution": "The crystal's structure or ground state is in some doubt; see the notes after the results.", "structure": {"cell": {"a": 9.637, "c": 6.132}, "sites": [["Ce", "2b", "1/3", "2/3", 0], ["Ce", "6c", 0.1268, 0.8732, 0.2071], ["Ce", "6c", 0.4585, 0.5415, 0.4916], ["Ni", "6c", 0.1863, 0.8137, 0.7433]], "relaxed_in": "r²SCAN", "starting_structure": "a measured one from the Crystallography Open Database"}, "ground_state": {"method": "r²SCAN", "program": "dft", "energy_above_hull_meV_per_atom": 96, "magnetic_order": "antiferromagnetic", "kind_of_order_is_decided_in_this_method": false}, "notes_on_the_results": {"notes": ["The anisotropy is not settled, since the spins' response to spin–orbit coupling could not be solved.", "The remaining notes are on the crystal's structure and ground state.", "Its volume ends 9% smaller than in the measured structure from which it began, which is beyond the usual error.", "The magnetic order is undecided, since the lowest states are too close to rank with confidence."]}, "run_times": {"this_calculation": ["r²SCAN single point with force-theorem magnetic anisotropy, stopped by an error (20 atoms, 96 k-points, spin-polarised): 16 min on 16 vCPUs (Intel Xeon)."]}}